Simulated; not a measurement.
{"material": "amorphous Ta₅₈Bi₁₉Ti₁₆Hf₇ oxide", "nominal_atomic_percent": {"Bi": 5.95, "Hf": 2.19, "O": 68.7, "Ta": 18.15, "Ti": 5.01}, "how_its_cells_were_made": "The learned potential PET-MAD-S 1.6 cooled 6 melts of about 100 atoms (starting temperature 4000 to 4400 K) at 88 to 96 K/ps, with its pressure corrected to DFT's, to 45% of their starting temperature, and then to 300 K in a few ps. VASP, in r²SCAN+rVV10 without spin, then relaxed each glass's atoms and volume at 0 K. Springs kept the hot anions from pairing. So fast a quench leaves more disorder than a real glass has, and the composition may really crystallise or unmix.", "cell": "Number 2 of 6. One cell's values scatter about the glass's.", "atoms_in_the_cell": {"Bi": 6, "Hf": 2, "O": 68, "Ta": 18, "Ti": 5}, "structure": {"method": "A learned potential's quench, last relaxed in r²SCAN+rVV10 by our DFT code.", "cubic_cell_side_angstrom": 10.852, "positions_angstrom": {"Bi": [[9.85, 4.27, 4.14], [7.14, 4.88, 0.13], [0.45, 0.18, 10.73], [6.26, 10.44, 6.52], [2.67, 4.58, 3.24], [8.25, 2.42, 6.98]], "Hf": [[4.34, 1.53, 3.57], [1.26, 5.42, 6.33]], "O": [[3.76, 2.99, 9.4], [9.96, 5.3, 0.25], [3.93, 6.9, 10.22], [8.22, 0.4, 5.65], [5.14, 7.04, 7.33], [7.45, 5.14, 2.36], [5.53, 8.03, 4.39], [6.31, 6.1, 9.18], [5.17, 5.98, 2.96], [1.66, 9.68, 8.71], [9.66, 7.3, 9.11], [2.32, 9.78, 0.38], [4.81, 9.32, 10.53], [6.18, 1.0, 2.21], [0.28, 0.05, 5.08], [6.46, 2.65, 0.22], [1.52, 4.49, 8.05], [2.9, 5.95, 5.23], [8.0, 6.23, 6.78], [4.82, 4.15, 7.44], [3.97, 10.68, 2.47], [7.38, 3.96, 8.26], [3.91, 2.53, 5.3], [7.83, 3.77, 5.01], [8.14, 8.93, 6.45], [7.77, 6.77, 4.2], [3.49, 8.6, 5.56], [0.3, 10.11, 2.18], [6.97, 8.76, 9.15], [2.15, 2.18, 7.15], [10.79, 2.76, 9.82], [3.55, 2.59, 1.88], [9.84, 9.89, 8.42], [4.46, 0.77, 0.04], [7.58, 0.46, 8.23], [2.09, 1.37, 3.99], [1.48, 3.85, 4.89], [4.91, 4.65, 0.59], [1.82, 3.97, 0.03], [6.24, 6.93, 0.73], [5.55, 3.18, 3.44], [8.94, 0.97, 10.45], [10.54, 8.5, 6.52], [2.63, 6.65, 1.72], [8.55, 7.42, 1.7], [4.21, 0.67, 8.12], [4.93, 10.79, 4.72], [9.01, 3.0, 1.37], [4.83, 8.39, 2.09], [2.08, 1.14, 9.69], [6.05, 1.82, 6.64], [0.6, 1.79, 1.46], [0.0, 7.78, 1.88], [9.38, 8.86, 4.16], [0.86, 7.73, 10.38], [8.9, 0.3, 2.3], [1.49, 7.01, 7.57], [10.46, 6.16, 5.4], [6.96, 10.69, 0.17], [7.1, 9.27, 2.38], [10.41, 2.14, 4.05], [10.44, 3.55, 6.22], [4.08, 9.01, 8.28], [0.69, 4.42, 2.37], [2.39, 8.81, 3.23], [9.34, 9.21, 0.17], [5.73, 5.49, 5.49], [10.44, 1.17, 7.1]], "Ta": [[10.85, 3.63, 0.76], [4.52, 2.68, 0.27], [4.28, 2.4, 7.11], [8.91, 7.41, 5.63], [6.48, 4.64, 3.93], [9.32, 9.21, 2.34], [6.4, 5.33, 7.44], [9.76, 10.33, 6.33], [9.97, 7.22, 0.13], [8.2, 10.15, 9.53], [0.46, 8.25, 8.43], [5.45, 10.17, 1.34], [3.41, 10.39, 9.47], [5.24, 7.83, 9.22], [1.73, 3.05, 9.2], [7.89, 1.42, 1.14], [6.67, 7.36, 2.62], [0.78, 2.01, 5.76]], "Ti": [[1.77, 8.42, 1.64], [4.33, 6.41, 1.07], [0.57, 0.89, 3.13], [4.39, 7.06, 5.62], [4.09, 9.24, 3.92]]}}, "density": {"method": "The volume that VASP's r²SCAN+rVV10 gave after the learned potential's quench.", "known_error": "It was 4% from the measured density (root mean square) in 45 oxide glasses and dense films.", "g_per_cm3": 8.05}, "thermal_conductivity": {"method": "Calculated by the harmonic theory of Allen and Feldman, in r²SCAN+rVV10 without spin, by our plane-wave PAW DFT code. That relaxed the cell's atoms again at its volume, to 0.003 eV/Å, and found its force constants by perturbation theory, at 500 eV and Γ. They were interpolated to 4×4×4 wavevectors, with the long-ranged forces of the Born charges. A mode's diffusivity sums its couplings to the others by the heat flux, and we gave that sum's delta function a Gaussian's standard deviation of 1.1 meV, which is four spacings of the lower half of the modes. The modes have Bose–Einstein statistics, and the structure is frozen at every temperature. Anharmonicity, the long free paths of sound waves, any electrons' heat and a film's interfaces are left out.", "known_error": "It usually reads low, and it failed its check on films. For about 55 bulk oxide glasses at room temperature, it gave a median 0.8 of the measured value, and 0.65 to 1.1 for eight in ten. About a quarter of those were measured as diffusivities, which we multiplied by our own heat capacities. For 19 oxide and nitride films the median was 0.8 too, but that range was 0.5 to 1.6, and it predicted the changes between one laboratory's films no better than assuming none. In–Zn and In–Ga–Zn oxides read 0.45 to 0.75, and no oxide of Hf or Zr could be checked. Other temperatures are nearly unchecked, and the cold values can be much lower still, as Si₃N₄'s was at 100 K.", "at_300_k_w_per_m_k": 0.745, "along_x_y_and_z_at_300_k_w_per_m_k": [0.708, 0.818, 0.708], "by_temperature_w_per_m_k": {"100 K": 0.354, "150 K": 0.499, "200 K": 0.608, "250 K": 0.688, "300 K": 0.745, "400 K": 0.817, "500 K": 0.858, "600 K": 0.883}}, "dielectric_response": {"method": "Perturbation theory in r²SCAN+rVV10 by our DFT code, on a shifted 2×2×2 mesh, with the ions' part from the harmonic modes at Γ. One soft mode can dominate that part in a cell.", "known_error": "These weren't themselves checked against measurements. In 356 oxide cells both constants were a median 2% above those of a method in VASP, whose static constant erred by about 25% against measured oxides. That one was 1.6 to 1.8 times too high for five of nine films with much La or Zr, and only 0.4 to 0.6 of the four highest measured constants, those of Nb₂O₅, SrTa₂O₆, LaLuO₃ and a bismuth borate.", "electronic_dielectric_constant": 5.04, "static_dielectric_constant": 27.7, "mean_born_charges_e": {"Bi": 4.67, "Hf": 5.8, "O": -2.6, "Ta": 6.27, "Ti": 4.92}}, "run_times": ["r²SCAN+rVV10 relaxation, perturbation theory with a field and Allen–Feldman sums in our DFT code (99 atoms): 600 s on 16 vCPUs (AMD EPYC)."]}